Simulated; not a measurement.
{"material": "amorphous Al₃₉Hf₃₄Ti₂₇ oxide", "family": "amorphous high-κ oxides", "design": {"base": "Al", "second": "Hf", "second_percent": 34, "third": "Ti", "third_percent": 27, "fourth": null, "fourth_percent": 0, "nitrogen": 0}, "nominal_atomic_percent": {"Al": 13.9, "Hf": 12.12, "O": 64.35, "Ti": 9.63}, "method": "One cell of this glass, which learned potentials quenched from the melt and DFT then relaxed. One cell's values scatter about the glass's. Springs kept the hot anions from pairing. So fast a quench leaves more disorder than a real glass has, and the composition may really crystallise or unmix. VASP then calculated the cells in r²SCAN+rVV10 at one k-point, without spin. A cell counts as relaxed if no force is over 0.15 eV/Å. A learned potential proposes how the ions follow a strain or a field, and directions in which it slides are pinned. That can leave one cell's modulus a fifth too high. The moduli are Voigt's averages, an upper bound. Neighbours are counted within 1.32 times the cation's usual distance to its three nearest anions, and their means are over the cations. The mean bond length averages each kind of bond's median. The formation energy is from the elements' crystals and molecules, whose runs had their own cutoff and k-meshes, with no correction. The electrons' responses are plain r²SCAN's. The spectrum is of independent electrons on a finer mesh, with the empty bands raised by HSE06's shift. Tauc's line is fitted where α is 30,000 to 200,000 per cm, and no gap is given where it ends well below the cells' lowest transitions. The index is at 633 nm, from ε∞ in a finite field, with that spectrum's dispersion.", "check_against_measurements": {"summary": "Against measurements on dense films and bulk glasses of oxides and oxynitrides, this method's mean error, and its root-mean-square error in a change, were: density 1% low and 5% (45 cases); Young's modulus 18% low and 21% (29 cases); index 1% high and 3% (34 cases); dielectric constant κ 3% low and 37% (76 cases); Tauc gap 13% low and 23% (31 cases, and 1 with no value). Over amorphous materials of all sorts, they were 1% high and 2% for 50 bond lengths, and 1% high and 13% for 53 coordination numbers. No formation energy or thermal conductivity was compared.", "properties": {"density": {"bar": "met", "least_change_taken_as_resolved": "12%"}, "Young's modulus": {"bar": "missed, with an error in a change of 21% (23% among films), against a bar of 11% and 64% for predicting no change", "least_change_taken_as_resolved": "26%"}, "refractive index": {"bar": "missed, with an error in a change of 4.1% among films, against a bar of 3.5% and 19% for predicting no change", "least_change_taken_as_resolved": "7%"}, "dielectric constant κ": {"bar": "missed, with an error in a change of 37% (45% among films), against a bar of 15% and 90% for predicting no change", "least_change_taken_as_resolved": "57%"}, "Tauc gap": {"bar": "missed, with an error in a change of 23%, against a bar of 9% and 39% for predicting no change", "least_change_taken_as_resolved": "26%"}, "mean bond length": {"bar": "missed, with an error in a change of 2.7% among films, against a bar of 2% and 22% for predicting no change", "least_change_taken_as_resolved": "4%"}, "mean coordination number": {"bar": "missed, with an error in a change of 13% (15% among films), against a bar of 10% and 69% for predicting no change", "least_change_taken_as_resolved": "17%"}}}, "atoms_in_the_cell": {"Al": 14, "Hf": 13, "O": 65, "Ti": 9}, "density_g_per_cm3": 5.903, "youngs_modulus_gpa": 119.352, "mean_coordination": 5.417, "mean_bond_length_angstrom": 1.966, "formation_energy_ev_per_atom": -3.417, "bulk_modulus_gpa": 112.517, "shear_modulus_gpa": 45.099, "failures": [], "structure_from_the_learned_potential": {"cubic_cell_side_angstrom": 10.558, "positions_angstrom": {"Al": [[4.764, 5.736, 2.53], [4.53, 3.445, 8.451], [0.785, 5.128, 6.633], [0.575, 10.251, 5.896], [9.341, 5.067, 8.458], [7.422, 7.296, 10.322], [3.907, 6.213, 7.074], [2.768, 10.511, 3.018], [9.541, 8.099, 2.013], [0.629, 5.234, 3.52], [1.779, 2.274, 4.623], [9.947, 7.48, 5.205], [9.317, 2.463, 7.626], [0.187, 10.535, 9.08]], "Hf": [[10.009, 4.035, 1.014], [6.872, 4.339, 5.937], [6.244, 1.321, 6.227], [7.68, 0.02, 9.594], [7.757, 5.956, 3.097], [5.005, 9.255, 7.857], [3.392, 0.616, 10.172], [2.624, 3.322, 1.85], [4.283, 6.043, 9.942], [7.568, 7.31, 7.311], [5.427, 8.045, 4.56], [5.2, 8.945, 1.36], [2.453, 7.565, 4.766]], "O": [[3.598, 1.941, 8.412], [0.151, 8.745, 8.956], [2.426, 5.701, 6.128], [6.332, 1.71, 2.198], [1.473, 0.412, 10.23], [4.525, 0.248, 6.237], [4.294, 3.904, 3.118], [3.817, 10.459, 1.551], [3.888, 7.853, 6.197], [0.037, 5.798, 5.161], [3.405, 7.842, 1.433], [6.889, 6.396, 4.939], [6.278, 4.848, 2.169], [1.263, 4.898, 1.667], [9.036, 1.529, 2.707], [2.942, 2.821, 5.928], [4.958, 5.112, 6.146], [3.555, 4.927, 8.343], [1.415, 6.842, 3.196], [6.538, 0.161, 7.838], [0.82, 8.544, 5.44], [0.994, 0.432, 7.454], [3.997, 6.298, 4.053], [9.634, 0.211, 5.261], [6.644, 1.678, 10.007], [3.161, 10.01, 8.179], [10.266, 5.25, 10.041], [8.167, 2.514, 6.256], [8.515, 3.481, 8.861], [6.062, 9.558, 3.293], [9.075, 9.745, 2.364], [3.513, 2.484, 0.377], [4.901, 9.672, 9.899], [9.247, 0.873, 8.369], [2.674, 1.751, 3.157], [5.472, 4.317, 9.782], [3.614, 5.352, 1.213], [1.101, 10.222, 2.476], [5.844, 7.226, 2.696], [5.731, 7.181, 0.198], [0.617, 2.424, 1.35], [9.593, 5.0, 2.736], [8.076, 3.619, 0.911], [0.334, 7.596, 0.913], [9.542, 0.051, 0.029], [6.306, 8.568, 6.31], [9.178, 7.461, 3.639], [8.247, 7.113, 1.296], [3.475, 9.048, 3.899], [6.973, 9.927, 0.92], [0.075, 2.637, 4.779], [4.94, 7.136, 8.273], [0.154, 6.256, 7.844], [5.949, 3.048, 7.438], [9.05, 8.092, 6.52], [7.406, 8.59, 9.036], [10.514, 3.772, 7.42], [8.048, 6.219, 9.126], [1.977, 0.526, 5.196], [7.64, 3.966, 4.075], [1.969, 4.105, 3.983], [2.272, 6.766, 9.889], [7.229, 0.897, 4.519], [5.465, 2.92, 4.944], [8.226, 5.348, 6.936]], "Ti": [[10.391, 0.576, 1.616], [0.508, 7.118, 9.489], [7.081, 3.36, 10.025], [2.02, 6.783, 1.36], [3.731, 4.206, 4.975], [9.08, 1.745, 4.599], [7.429, 0.177, 2.666], [6.15, 3.169, 3.13], [2.893, 0.86, 7.013]]}}, "structure_relaxed_by_dft": {"cubic_cell_side_angstrom": 10.546, "positions_angstrom": {"Al": [[4.761, 5.719, 2.53], [4.519, 3.437, 8.458], [0.785, 5.122, 6.628], [0.552, 10.241, 5.898], [9.33, 5.061, 8.451], [7.417, 7.287, 10.306], [3.91, 6.205, 7.072], [2.782, 10.49, 3.02], [9.531, 8.083, 2.011], [0.631, 5.224, 3.51], [1.778, 2.272, 4.615], [9.935, 7.475, 5.202], [9.297, 2.467, 7.615], [0.17, 10.529, 9.083]], "Hf": [[10.008, 4.022, 1.012], [6.871, 4.339, 5.926], [6.224, 1.331, 6.224], [7.65, 0.021, 9.576], [7.749, 5.942, 3.093], [4.994, 9.242, 7.837], [3.389, 0.598, 10.162], [2.631, 3.316, 1.851], [4.278, 6.042, 9.937], [7.554, 7.299, 7.3], [5.415, 8.041, 4.556], [5.205, 8.926, 1.361], [2.446, 7.54, 4.773]], "O": [[3.584, 1.935, 8.415], [0.132, 8.742, 8.943], [2.424, 5.703, 6.128], [6.328, 1.701, 2.147], [1.459, 0.397, 10.248], [4.509, 0.255, 6.229], [4.301, 3.893, 3.111], [3.82, 10.434, 1.55], [3.887, 7.843, 6.197], [0.05, 5.8, 5.152], [3.404, 7.831, 1.422], [6.882, 6.378, 4.936], [6.271, 4.833, 2.17], [1.264, 4.894, 1.658], [9.037, 1.527, 2.697], [2.94, 2.82, 5.919], [4.958, 5.113, 6.139], [3.55, 4.926, 8.339], [1.413, 6.837, 3.185], [6.524, 0.16, 7.821], [0.819, 8.542, 5.431], [0.984, 0.427, 7.46], [3.988, 6.271, 4.052], [9.603, 0.226, 5.253], [6.627, 1.69, 9.976], [3.149, 9.999, 8.184], [10.261, 5.237, 10.025], [8.139, 2.52, 6.251], [8.502, 3.477, 8.855], [6.077, 9.543, 3.287], [9.083, 9.734, 2.362], [3.514, 2.465, 0.38], [4.914, 9.664, 9.883], [9.225, 0.879, 8.357], [2.694, 1.74, 3.164], [5.458, 4.314, 9.782], [3.603, 5.347, 1.215], [1.114, 10.195, 2.49], [5.828, 7.211, 2.693], [5.729, 7.175, 0.196], [0.63, 2.412, 1.376], [9.586, 4.993, 2.729], [8.077, 3.603, 0.931], [0.322, 7.591, 0.905], [9.514, 0.057, 0.024], [6.301, 8.57, 6.294], [9.168, 7.449, 3.636], [8.23, 7.106, 1.297], [3.484, 9.03, 3.904], [6.974, 9.916, 0.917], [0.075, 2.644, 4.778], [4.959, 7.121, 8.258], [0.145, 6.254, 7.828], [5.924, 3.045, 7.427], [9.034, 8.097, 6.506], [7.396, 8.578, 9.022], [10.505, 3.764, 7.41], [8.043, 6.206, 9.119], [1.96, 0.529, 5.204], [7.645, 3.958, 4.064], [1.97, 4.093, 3.965], [2.265, 6.769, 9.866], [7.196, 0.957, 4.479], [5.454, 2.932, 4.935], [8.226, 5.342, 6.93]], "Ti": [[10.406, 0.56, 1.606], [0.499, 7.115, 9.469], [7.076, 3.369, 10.032], [2.01, 6.774, 1.356], [3.748, 4.199, 4.966], [9.064, 1.766, 4.579], [7.426, 0.184, 2.647], [6.164, 3.141, 3.121], [2.877, 0.861, 7.011]]}}, "run_times": ["melt and quench on the learned potential PET-MAD-S 1.6 (with VASP's single points, to correct its pressure), 6 runs (98 to 101 atoms): 7,170 to 9,465 s each on 4 vCPUs (AMD EPYC).", "r²SCAN+rVV10 relaxation in VASP, 6 runs (98 to 101 atoms): 324 to 812 s each on 16 vCPUs (AMD EPYC, Intel Xeon).", "r²SCAN response to a field in VASP, 4 runs (98 to 101 atoms): 1,383 to 2,356 s each on 16 vCPUs (AMD EPYC).", "r²SCAN+rVV10 force constants in VASP, 4 runs (98 to 101 atoms): 525 to 1,514 s each on 16 vCPUs (AMD EPYC, Intel Xeon).", "r²SCAN+rVV10 elastic constants in VASP, 6 runs (98 to 101 atoms): 1,073 to 2,122 s each on 16 vCPUs (AMD EPYC, Intel Xeon).", "HSE06 levels in VASP, 4 runs (98 to 101 atoms): 224 to 459 s each on 16 vCPUs (AMD EPYC).", "r²SCAN optical spectrum in VASP, 4 runs (98 to 101 atoms): 751 to 1,011 s each on 16 vCPUs (AMD EPYC)."]}